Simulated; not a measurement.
{"series": "Hf0.5Zr0.5O2 with n Cd on cation sites and n anion vacancies, in a cell of 32 formula units, stress-free", "what_changes": "the number n", "about": "These values are gathered from the members' own records, and the series may have further members that aren't given here. A pair of members is compared in the methods that have both. The methods disagree on it if two put it in opposite orders, each by more than any stated margin, and it's otherwise too close to tell if one is within that margin. Signs are counted likewise. A percentage is null where the mean size is within the margin. Agreement between methods doesn't show that they're right.", "quantities": [{"quantity": "the monoclinic (P2₁/c) phase's energy over the polar phase's, in meV per formula unit"}, {"quantity": "the tetragonal (P4₂/nmc) phase's energy over the polar phase's, in meV per formula unit"}, {"quantity": "the polar phase's gap, in eV", "methods_and_checks": ["DFT, from structures that the learned potential PET-MAD proposed. Each semilocal functional has its own relaxations, and any other method is a single point on those of r²SCAN+rVV10. The gap counts a defect's level. The nearest checks against measurements follow. The HSE06 gap, against a film of Hf0.5Zr0.5O2: 6% too high on 1 value (mark 10%). This met our marks."], "agreement": {"margin": 0.03, "all methods": {"on_each_pair's_order": {"agree": 5, "disagree": 0, "too_close_to_tell": 1}}, "r²SCAN against r²SCAN+rVV10": {"on_each_pair's_order": {"agree": 5, "disagree": 0, "too_close_to_tell": 1}, "mean_difference": 0.0525, "mean_absolute_difference_as_percent_of_the_mean_size": 1.4}, "PBEsol against r²SCAN+rVV10": {"on_each_pair's_order": {"agree": 5, "disagree": 0, "too_close_to_tell": 1}, "mean_difference": -0.45, "mean_absolute_difference_as_percent_of_the_mean_size": 11.6}, "HSE06 against r²SCAN+rVV10": {"on_each_pair's_order": {"agree": 5, "disagree": 0, "too_close_to_tell": 1}, "mean_difference": 1.1, "mean_absolute_difference_as_percent_of_the_mean_size": 28.5}, "LDA against r²SCAN+rVV10": {"on_each_pair's_order": {"agree": 2, "disagree": 0, "too_close_to_tell": 1}, "mean_difference": -0.467, "mean_absolute_difference_as_percent_of_the_mean_size": 11.9}}}, {"quantity": "the barrier to uniform reversal by the tetragonal structure, in meV per formula unit"}, {"quantity": "the barrier to uniform reversal across the cation planes, in meV per formula unit"}, {"quantity": "the barrier on the lowest free path found, in meV per formula unit"}, {"quantity": "the polarisation that reverses by the tetragonal structure, in μC/cm²", "methods_and_checks": ["DFT, from structures that the learned potential PET-MAD proposed. Each semilocal functional has its own relaxations, and any other method is a single point on those of r²SCAN+rVV10. The nearest checks against measurements follow, for r²SCAN+rVV10. The polarisation by the tetragonal route, against spontaneous ones inferred from Y-doped HfO2 films: 12% off on 3 values (mark 20%). This met our marks. That polarisation, against √3 times the remanent one of (111) HfO2 films with Ce, Y or Zr: 2.1 times as large on 5 values (mark 20%); the changes are 46% off; 2 of 2 go the right way. This missed our marks. A remanent value counts only the part of a film that is polar and switches."], "agreement": {"margin": 0.3, "all methods": {"on_each_pair's_order": {"agree": 3, "disagree": 0}}, "r²SCAN against r²SCAN+rVV10": {"on_each_pair's_order": {"agree": 3, "disagree": 0}, "mean_difference": -1.53, "mean_absolute_difference_as_percent_of_the_mean_size": 3.1}, "PBEsol against r²SCAN+rVV10": {"on_each_pair's_order": {"agree": 3, "disagree": 0}, "mean_difference": 0.767, "mean_absolute_difference_as_percent_of_the_mean_size": 1.5}, "LDA against r²SCAN+rVV10": {"on_each_pair's_order": {"agree": 3, "disagree": 0}, "mean_difference": 2.7, "mean_absolute_difference_as_percent_of_the_mean_size": 5.5}}}, {"quantity": "the polarisation that reverses across the cation planes, in μC/cm²", "methods_and_checks": ["DFT, from structures that the learned potential PET-MAD proposed. Each semilocal functional has its own relaxations, and any other method is a single point on those of r²SCAN+rVV10. The nearest checks against measurements follow, for r²SCAN+rVV10. The polarisation by the tetragonal route, against spontaneous ones inferred from Y-doped HfO2 films: 12% off on 3 values (mark 20%). This met our marks. That polarisation, against √3 times the remanent one of (111) HfO2 films with Ce, Y or Zr: 2.1 times as large on 5 values (mark 20%); the changes are 46% off; 2 of 2 go the right way. This missed our marks. A remanent value counts only the part of a film that is polar and switches."]}]}